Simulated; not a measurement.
{"material": "amorphous SiO₂/largely crystalline HfO₂ with an oxide layer of 50% Sn and 50% Sr", "family": "dipole layers between amorphous silica and largely crystalline hafnia", "design": {"dopant": "Sr", "codopant": "Sn", "share": 50}, "added_cations_1e14_per_cm2": {"Sn": 3.63, "Sr": 3.63}, "method": "Learned potentials made this structure. NEP89 quenched the two films, and PET-MAD relaxed them, and then, with every mass set to 25 u, melted the middle of the stack at 5000 K, held it at 3200 K for 4.5 ps, cooled it to 1400 K in 9 ps and then to 100 K, and relaxed it. r²SCAN at 500 eV (PAW, Γ point, dipole correction) then relaxed it for up to 12 steps, towards 0.12 eV/Å. Atoms tagged 0 stayed where the potentials put them, and those tagged 2 moved as one body. The undoped stacks' and crystalline oxides' values were calculated beforehand in the DFT code, with the same PAW files. A threshold shift is the vacuum step of a blank, which is the same stack with a layer of HfO₂, less this stack's.", "check_against_measurements": "This method missed its check: for six elements, differences between mean shifts were 0.32 V off, where 0.25 was allowed and predicting no change gives 0.44. That supports a large change's direction, and not its size. The other quantities are unchecked. No measured shift was compared for Sn. Measured with Sr alone, in other stacks: the most negative of five caps of unknown dose (Kirsch et al., Applied Physics Letters, 2008), whose shifts were 0.25 to 0.6 V in size (Sivasubramani et al., VLSI Symposium 2007).", "limits": "There is no silicon channel, gate metal or fixed charge, and the layer was put at the interface by hand. The potentials have no explicit long-range electrostatics. PET-MAD's energies favour large dipoles more than r²SCAN's do, so it probably exaggerates differences between layers. The slab's free faces can set its gap. The melt's height is fixed by an assumed volume for each oxide, which the added thickness mostly repeats.", "note": "This is one small glass. Its step scatters from glass to glass by 0.6 to 1.2 V, depending on the layer, so only the mean of many is a prediction. A state's shares are as the DFT code divides it among the atoms, and another division would give other shares.", "zero_of_the_shifts": "The blank only adds HfO₂ to HfO₂, which should shift nothing, yet its vacuum step lies 0.26 ± 0.05 V from that of the stack with no layer, for an unknown cause. So the zero of these shifts is unsure by about that much, and those from the blank were mostly more negative than the measured ones.", "threshold_shift_of_all_cells_V": {"mean": -0.624, "standard_error": 0.077, "cells": 123, "mean_from_the_stack_with_no_layer": -0.378}, "r2SCAN": {"vacuum_step_hafnia_less_silica_eV": -0.733, "slab_gap_eV": 3.309, "highest_filled_state_shares": {"O": 0.95, "Si": 0.0, "Hf": 0.05, "Sr": 0.0, "Sn": 0.0}, "lowest_empty_state_shares": {"O": 0.6, "Si": 0.02, "Hf": 0.07, "Sr": 0.02, "Sn": 0.29}, "threshold_shift_V": -0.618, "largest_force_left_eV_per_angstrom": 0.07, "dopants": {"Sn": {"effective_coordination_number": 5.09, "oxygen_bond_angstrom": 2.026, "share_of_its_oxygens_on_Si": 0.18, "share_of_its_oxygens_on_Hf": 0.71}, "Sr": {"effective_coordination_number": 6.01, "oxygen_bond_angstrom": 2.604, "share_of_its_oxygens_on_Si": 0.52, "share_of_its_oxygens_on_Hf": 0.68}}, "Si_O_Si_bridges": 41, "oxygens_on_one_Si": 14, "O_O_bonds": 0}, "structure_from_the_learned_potentials": {"cell_angstrom": [10.5, 10.5, 29.0], "elements": "O O O O Si O O Si O Si O Si O O O O O Si Si O O Si Si Si O Si O O O Si O O O Si Si O O O Si O Si O O Si O Si O O Si O O O O O Si O O O O O O Si O Si Si O O O Si O O Si O O Hf O O O O O Hf O Hf Hf O O O Hf Hf O Hf Hf O O Hf Hf O O O O O O O O O Hf O O Hf Hf O O O O O O O Hf O O O Hf Hf Hf O Hf Hf O O O Hf O O O Hf O O O Hf O Hf O Hf O Sr O O O O Sr Sn O O O Sr O O Sn O Sr Sn O Sn O", "tags": "11101010110011101010101001111111010100000111000000000001100111001111000111221212221211212222211111112212122121221211212111211122221221122111212211111111111111111111", "positions_angstrom": [[2.354, 7.561, 12.976], [7.41, 7.916, 9.934], [1.672, 0.559, 13.243], [5.884, 2.443, 5.654], [0.475, 2.9, 10.937], [0.564, 1.267, 5.569], [7.679, 3.831, 12.162], [8.22, 1.629, 8.454], [9.261, 6.29, 9.496], [4.38, 5.065, 10.452], [4.979, 0.571, 7.419], [3.121, 4.092, 7.837], [4.119, 0.47, 16.932], [2.992, 8.117, 9.962], [6.418, 6.281, 17.307], [8.508, 2.124, 5.414], [10.365, 3.194, 14.857], [9.2, 8.319, 6.031], [2.541, 7.457, 8.552], [8.0, 7.351, 5.425], [5.665, 1.124, 9.909], [5.835, 0.018, 8.672], [7.904, 6.269, 16.669], [1.862, 1.843, 8.931], [3.276, 1.653, 5.785], [6.503, 7.174, 11.086], [8.332, 2.062, 10.032], [3.443, 4.954, 9.165], [0.1, 4.177, 10.018], [2.064, 6.058, 12.482], [9.877, 2.542, 12.069], [0.688, 6.162, 11.5], [7.012, 6.582, 7.702], [0.238, 5.789, 9.942], [3.934, 6.487, 6.324], [7.237, 6.772, 12.443], [9.583, 1.3, 7.651], [5.411, 6.386, 5.629], [4.66, 1.943, 6.604], [0.157, 7.94, 5.382], [6.974, 6.236, 6.101], [3.147, 2.23, 14.678], [3.198, 1.896, 9.827], [8.266, 2.448, 11.642], [1.915, 0.639, 7.84], [9.534, 1.0, 6.047], [1.792, 3.168, 7.969], [2.84, 7.321, 5.464], [8.152, 7.243, 8.662], [7.395, 0.229, 8.266], [2.162, 9.77, 5.579], [4.149, 7.168, 7.765], [7.429, 4.682, 5.783], [3.195, 5.057, 6.549], [1.643, 8.293, 5.962], [4.525, 2.01, 12.235], [5.647, 6.038, 10.309], [9.048, 9.944, 5.78], [7.467, 2.858, 7.696], [1.795, 3.108, 11.815], [5.095, 3.638, 10.602], [7.245, 0.836, 14.029], [4.41, 3.12, 7.693], [1.981, 0.748, 6.194], [4.591, 2.088, 10.618], [0.624, 1.663, 9.915], [5.138, 9.227, 9.279], [3.456, 5.504, 11.735], [7.337, 3.072, 6.088], [9.196, 7.953, 7.634], [1.437, 8.235, 7.558], [4.233, 8.956, 10.627], [8.035, 7.523, 15.606], [0.143, 3.154, 19.909], [2.086, 0.31, 23.19], [0.334, 6.709, 23.614], [5.708, 0.307, 14.059], [2.09, 9.557, 21.606], [8.837, 3.743, 18.07], [5.587, 9.564, 21.602], [9.085, 0.311, 23.188], [5.587, 7.037, 21.803], [9.206, 5.154, 19.415], [5.586, 0.314, 23.187], [10.43, 0.41, 19.467], [3.358, 9.488, 14.719], [5.586, 1.787, 21.797], [1.479, 2.897, 13.761], [7.338, 8.151, 22.086], [7.337, 4.269, 23.559], [5.586, 5.564, 23.191], [0.338, 2.896, 22.088], [3.838, 4.268, 23.563], [1.023, 5.591, 19.266], [5.796, 7.202, 19.198], [3.758, 0.572, 13.394], [0.244, 8.132, 19.967], [2.825, 4.219, 17.428], [4.54, 7.312, 15.618], [9.643, 1.537, 17.2], [0.337, 4.266, 23.559], [9.087, 7.032, 21.793], [4.742, 4.149, 15.671], [7.34, 6.711, 23.613], [7.397, 8.201, 19.96], [7.337, 2.901, 22.086], [2.087, 7.03, 21.8], [9.012, 6.41, 17.858], [3.835, 8.149, 22.09], [8.862, 3.049, 16.069], [7.337, 9.519, 23.561], [0.335, 9.516, 23.557], [7.205, 5.498, 19.705], [2.087, 1.78, 21.799], [8.193, 4.97, 15.685], [2.005, 1.975, 17.894], [3.834, 6.709, 23.618], [5.72, 3.968, 19.468], [9.088, 1.783, 21.799], [3.823, 3.116, 19.995], [0.687, 10.094, 15.667], [2.013, 3.762, 19.234], [3.836, 2.9, 22.088], [3.748, 8.944, 16.764], [7.352, 2.819, 20.027], [2.019, 7.47, 19.228], [2.086, 5.56, 23.192], [5.586, 4.315, 21.604], [3.836, 1.46, 23.614], [3.838, 9.518, 23.563], [3.816, 2.468, 16.737], [7.336, 1.461, 23.612], [9.084, 9.56, 21.603], [5.332, 8.724, 17.976], [9.039, 1.909, 19.188], [9.088, 4.309, 21.602], [0.336, 1.458, 23.618], [4.604, 5.54, 18.837], [9.069, 9.282, 19.461], [3.701, 10.087, 11.608], [9.086, 5.562, 23.186], [7.436, 2.171, 14.949], [0.338, 8.146, 22.085], [2.089, 4.308, 21.607], [5.651, 3.875, 13.457], [9.648, 9.217, 17.542], [5.438, 2.713, 17.94], [1.669, 4.971, 13.641], [10.343, 8.062, 14.128], [9.207, 5.697, 13.345], [9.4, 9.019, 15.616], [3.866, 7.814, 19.998], [2.795, 7.078, 17.412], [1.429, 6.302, 8.981], [6.069, 8.269, 14.115], [5.307, 8.184, 11.602], [7.637, 1.192, 12.484], [1.513, 9.142, 13.938], [7.814, 0.332, 19.15], [5.41, 0.412, 19.238], [4.2, 5.702, 16.762], [2.145, 9.326, 18.105], [0.843, 0.309, 17.642], [8.098, 10.075, 14.569]]}, "structure_after_r2SCAN": {"cell_angstrom": [10.5, 10.5, 29.0], "elements": "O O O O Si O O Si O Si O Si O O O O O Si Si O O Si Si Si O Si O O O Si O O O Si Si O O O Si O Si O O Si O Si O O Si O O O O O Si O O O O O O Si O Si Si O O O Si O O Si O O Hf O O O O O Hf O Hf Hf O O O Hf Hf O Hf Hf O O Hf Hf O O O O O O O O O Hf O O Hf Hf O O O O O O O Hf O O O Hf Hf Hf O Hf Hf O O O Hf O O O Hf O O O Hf O Hf O Hf O Sr O O O O Sr Sn O O O Sr O O Sn O Sr Sn O Sn O", "tags": "11101010110011101010101001111111010100000111000000000001100111001111000111221212221211212222211111112212122121221211212111211122221221122111212211111111111111111111", "positions_angstrom": [[2.242, 7.452, 12.782], [7.395, 7.892, 9.951], [1.437, 0.454, 12.891], [5.884, 2.443, 5.654], [0.375, 2.882, 10.806], [0.564, 1.267, 5.569], [7.629, 3.714, 12.166], [8.22, 1.629, 8.454], [9.226, 6.269, 9.467], [4.357, 5.036, 10.441], [4.979, 0.571, 7.419], [3.121, 4.092, 7.837], [3.503, 0.262, 16.624], [2.957, 8.037, 9.933], [6.225, 6.605, 16.816], [8.508, 2.124, 5.414], [10.077, 3.176, 14.692], [9.2, 8.319, 6.031], [2.518, 7.401, 8.522], [8.0, 7.351, 5.425], [5.659, 1.109, 9.915], [5.835, 0.018, 8.672], [7.667, 6.125, 16.326], [1.862, 1.843, 8.931], [3.276, 1.653, 5.785], [6.403, 7.178, 11.061], [8.345, 2.041, 10.019], [3.4, 4.95, 9.167], [-0.05, 4.098, 9.838], [1.987, 5.92, 12.399], [9.853, 2.492, 12.019], [0.643, 5.978, 11.394], [7.012, 6.582, 7.702], [0.192, 5.704, 9.835], [3.934, 6.487, 6.324], [7.015, 6.662, 12.435], [9.583, 1.3, 7.651], [5.411, 6.386, 5.629], [4.66, 1.943, 6.604], [0.157, 7.94, 5.382], [6.974, 6.236, 6.101], [2.717, 2.017, 14.483], [3.193, 1.923, 9.819], [8.218, 2.349, 11.629], [1.915, 0.639, 7.84], [9.534, 1.0, 6.047], [1.792, 3.168, 7.969], [2.84, 7.321, 5.464], [8.152, 7.243, 8.662], [7.395, 0.229, 8.266], [2.162, 9.77, 5.579], [4.149, 7.168, 7.765], [7.429, 4.682, 5.783], [3.195, 5.057, 6.549], [1.643, 8.293, 5.962], [4.481, 2.028, 12.223], [5.547, 6.081, 10.235], [9.048, 9.944, 5.78], [7.467, 2.858, 7.696], [1.684, 3.193, 11.67], [5.12, 3.633, 10.543], [6.999, 0.647, 13.837], [4.41, 3.12, 7.693], [1.981, 0.748, 6.194], [4.59, 2.095, 10.609], [0.601, 1.603, 9.87], [5.116, 9.213, 9.219], [3.433, 5.392, 11.748], [7.337, 3.072, 6.088], [9.196, 7.953, 7.634], [1.437, 8.235, 7.558], [4.178, 8.94, 10.54], [8.13, 7.185, 15.149], [-0.43, 2.833, 19.562], [1.502, -0.051, 22.798], [-0.25, 6.348, 23.222], [5.487, 0.085, 13.792], [1.505, 9.196, 21.214], [8.316, 3.46, 17.769], [5.003, 9.203, 21.21], [8.501, -0.05, 22.796], [5.002, 6.676, 21.411], [8.714, 4.872, 19.118], [5.002, -0.047, 22.794], [9.844, 0.117, 19.209], [3.149, 9.375, 14.385], [5.002, 1.426, 21.404], [1.165, 2.846, 13.566], [6.753, 7.79, 21.694], [6.753, 3.908, 23.167], [5.002, 5.203, 22.799], [-0.246, 2.536, 21.696], [3.253, 3.907, 23.171], [0.451, 5.282, 18.973], [5.301, 6.964, 18.639], [3.553, 0.528, 13.203], [-0.363, 7.797, 19.606], [2.112, 3.961, 17.077], [3.888, 7.082, 15.355], [9.247, 1.286, 16.869], [-0.248, 3.906, 23.167], [8.503, 6.671, 21.401], [4.161, 3.949, 15.411], [6.755, 6.35, 23.221], [6.842, 7.901, 19.558], [6.753, 2.54, 21.693], [1.502, 6.669, 21.408], [8.713, 6.126, 17.561], [3.251, 7.788, 21.698], [8.524, 2.878, 15.812], [6.753, 9.158, 23.169], [-0.249, 9.155, 23.165], [6.674, 5.216, 19.234], [1.502, 1.419, 21.406], [7.688, 4.741, 15.417], [1.497, 1.702, 17.694], [3.25, 6.348, 23.226], [5.188, 3.724, 19.064], [8.503, 1.422, 21.406], [3.279, 2.888, 19.592], [0.606, 9.747, 15.458], [1.416, 3.466, 18.942], [3.252, 2.539, 21.696], [3.085, 8.767, 16.439], [6.753, 2.483, 19.637], [1.431, 7.199, 18.889], [1.502, 5.199, 22.799], [5.002, 3.954, 21.212], [3.252, 1.099, 23.222], [3.254, 9.157, 23.171], [3.271, 2.24, 16.503], [6.751, 1.1, 23.22], [8.5, 9.199, 21.211], [4.66, 8.56, 17.61], [8.46, 1.594, 18.833], [8.503, 3.948, 21.21], [-0.248, 1.097, 23.225], [4.244, 5.274, 18.13], [8.513, 8.964, 19.064], [3.561, 10.12, 11.395], [8.502, 5.202, 22.793], [7.082, 2.006, 14.737], [-0.247, 7.785, 21.693], [1.504, 3.948, 21.215], [5.618, 3.927, 13.502], [9.304, 8.999, 17.186], [4.945, 2.416, 17.588], [1.53, 4.913, 13.612], [10.101, 8.106, 13.572], [9.054, 5.667, 13.212], [9.26, 8.831, 15.237], [3.306, 7.364, 19.585], [1.965, 6.869, 16.983], [1.379, 6.238, 8.879], [5.75, 8.085, 14.206], [5.234, 8.224, 11.564], [7.616, 1.028, 12.371], [1.326, 9.068, 13.524], [7.274, 0.007, 18.663], [4.879, 0.16, 18.892], [3.282, 5.458, 16.302], [1.684, 9.124, 17.996], [0.38, 0.046, 17.454], [7.804, 9.908, 14.489]]}, "run_times": ["melt and quench of 2 cells with the learned potential PET-MAD, 64 runs (164 atoms): 2,154 to 6,388 s each on 4 vCPUs (AMD EPYC, Intel Xeon).", "r²SCAN relaxation, 127 runs (164 atoms): 113 to 1,072 s each on 16 vCPUs (AMD EPYC, Intel Xeon).", "HSE06 single point, 3 runs (164 atoms): 432 to 1,224 s each on 16 vCPUs (AMD EPYC, Intel Xeon)."]}